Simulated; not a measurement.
{"formula": "Ge2Se3S", "space_group": "Cm", "property": "lattice thermal conductivity", "of": {"temperature_K": 600}, "method": {"name": "the phonons' Boltzmann equation by relaxation times, with three-phonon and isotope scattering, and wave-like tunnelling between branches, on forces from r²SCAN+rVV10", "program": "The DFT code and phono3py 4.13, with our own scripts for the force constants", "known_error": "In our tests near 300 K, some in PBEsol, crystals that were too anharmonic for this method or had imaginary modes came out at 0.3 to 4 times the measured value."}, "notes": ["Se and S are ordered here on sites with like surroundings, over which a real sample may mix them at random. The conductivity is the ordered model's. Scattering by disorder is left out, so the disordered alloy's may be several times lower, above all where it mixes unlike masses.", "An element's sites are numbered in the order in which the structure lists them.", "Wavevectors q are in the reciprocal axes of the conventional cell.", "The remaining notes are on the crystal's structure and ground state.", "The gap in r²SCAN+rVV10 is typically 20 to 30% too narrow, by our tests."], "caution": "Some of these results are doubtful; see the notes after them.", "values": {"conductivity_W_per_m_K": null}, "structure": {"cell": {"a": 10.997, "b": 6.062, "c": 6.196, "beta": 124.58}, "sites": [["Ge", "4b", 0, 0.2476, 0], ["Se", "2a", 0.1346, 0, 0.355], ["Se", "2a", 0.3659, 0, 0.081], ["Se", "2a", 0.6286, 0, 0.9065], ["S", "2a", 0.8751, 0, 0.6771]], "relaxed_in": "r²SCAN+rVV10", "starting_structure": "a calculated one from the Open Quantum Materials Database"}, "ground_state": {"method": "r²SCAN+rVV10", "program": "dft", "energy_above_hull_meV_per_atom": 43, "magnetic_order": "none"}, "notes_on_the_results": {"notes": ["The conductivity isn't settled, since the fitted force constants give imaginary phonons, among them one of 5i cm⁻¹ at q = (1/6, 0, −1/4) (in the Brillouin zone of Cm), moving the atoms mostly along b, with 57% of its kinetic energy on Se (19% on Se3 and 19% on Se2) and 35% on Ge, which may be the fit's error or a real instability.", "With the imaginary modes simply left out, phono3py gives 1.9 W/(m K) at 600 K, as a mean over directions, with principal values from 0.33 to 5.1. That is by relaxation times and tunnelling, and without four-phonon scattering. It may be far off, and counts as no value. In our test in DFT, five real crystals with modes of up to 110i cm⁻¹ came out at 0.3 to 1.9 times their measured conductivities.", "In its harmonic spectrum, by frozen waves, a mode at Γ or on the zone's boundary is too soft, beside the calculation's noise, to be sure of its frequency or that it's real."]}, "run_times": {"this_property": ["Drawing of randomly displaced supercells: 2 s on 4 vCPUs (AMD EPYC).", "r²SCAN+rVV10 single point, 116 runs: from 6 s (24 atoms, 12 k-points) to 21 s (30 atoms, 16 k-points) on 16 vCPUs (AMD EPYC), summing to 22 min.", "r²SCAN+rVV10 single point, 132 runs: from 11 s (18 atoms, 12 k-points) to 31 s (30 atoms, 6 k-points) on 4 vCPUs (AMD EPYC), summing to 40 min.", "r²SCAN DFPT permittivity and Born charges with their ground state (6 atoms, 5×5×5 k-mesh, further k-points of its own for the field's response): 20 s on 16 vCPUs (AMD EPYC).", "phono3py, harmonic phonons, after a fit of force constants to given forces (6 atoms, 2,002 q-points): 40 s on 16 vCPUs (AMD EPYC).", "phono3py, phonon Boltzmann transport by relaxation times with three-phonon scattering, after a fit of force constants to given forces (6 atoms, 2,002 q-points): 3.3 min on 16 vCPUs (AMD EPYC).", "Together these used 9.7 vCPU-hours."]}}